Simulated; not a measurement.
{"formula": "Ba12PdPt5", "space_group": "C2/m", "property": "orbital make-up of the electronic states", "method": {"name": "r²SCAN+rVV10, with Löwdin's projections of the states", "program": "our DFT code", "known_error": "In our tests on 61 crystals, our DFT code and VASP agreed within 0.05 eV on a centre and 1 point on a share nine times in ten, but another choice of orbitals often changes a share by 10 to 60% of itself, and typically moves a centre by 0.1 eV, or by 0.3 for an early metal's d and 0.7 for a metal's p."}, "notes": ["Our DFT code projects the states on free atoms' orbitals, made orthogonal by Löwdin's method, and our own script averages over energy, so counts and shares are approximate.", "A shell's centre is the mean energy of the middle 80% of its filled states, over all its element's atoms, and its marks are the means around their 10% and 90% points. Its count includes its share of the bonds, so a formally empty shell has one too.", "Energies are from the Fermi level, and states are counted down to −12 eV, or −17 for Ba 5p. A shell may have gaps between its marks, so its centre is a mean and needn't be a level. Weight in a distant band can pull a mark far out, and the centre too.", "Densities of states are of both spins, and are converged to about 5%, except beside narrow peaks and in dips. Those at the Fermi level are averaged over about 0.1 eV, so beside a steep edge they take in its tail.", "The rest of the states lies in shells that aren't named, such as most elements' outer s, or in no orbital, as between the atoms. Most metals' empty p shells aren't projected on, so their neighbours' counts and shares take in part of that weight.", "The empty d shell of Ba is projected on for the shares, and not for the counts.", "The d shell of Ba is wide enough to take in part of the neighbours' states, so its weight at the Fermi level can be too high.", "These states are calculated without spin–orbit coupling, which would split Ba 5p and Pt 5d."], "values": {"filled_shells": {"Ba 5p": {"electrons_per_atom": 6.0, "centre_eV": -14.14, "lower_mark_eV": -14.4, "upper_mark_eV": -14.0}, "Pd 4d": {"electrons_per_atom": 9.7, "centre_eV": -2.88, "lower_mark_eV": -3.2, "upper_mark_eV": -2.8}, "Pt 5d": {"electrons_per_atom": 9.5, "centre_eV": -2.99, "lower_mark_eV": -3.3, "upper_mark_eV": -2.8}}, "states_at_the_fermi_level_per_eV_per_atom": 0.47, "mean_states_per_eV_per_atom_in_ranges_from_the_fermi_level": {"−1.5 to 0 eV": 0.44, "−0.3 to 0 eV": 0.43, "0 to 0.3 eV": 0.57, "0 to 1.5 eV": 1.13}, "shares_at_the_fermi_level_percent": {"Ba 5d": 66, "Pt 5d": 2, "the rest": 32}, "states_at_the_fermi_level_per_eV_per_atom_of_its_element": {"Ba 5d": 0.47, "Pd 4d": 0.028, "Pt 5d": 0.03}}, "structure": {"cell": {"a": 7.877, "b": 13.639, "c": 15.149, "beta": 99.94}, "sites": [["Ba", "4i", 0.1292, 0, 0.3873], ["Ba", "4i", 0.2993, 0, 0.8866], ["Ba", "8j", 0.1295, 0.3334, 0.388], ["Ba", "8j", 0.2062, 0.1685, 0.1133], ["Pd", "2a", 0, 0, 0], ["Pt", "2d", 0, 0.5, 0.5], ["Pt", "4g", 0, 0.3333, 0], ["Pt", "4h", 0, 0.1665, 0.5]], "relaxed_in": "r²SCAN+rVV10", "starting_structure": "a calculated one from the Alexandria database"}, "ground_state": {"method": "r²SCAN+rVV10", "program": "our DFT code", "energy_above_hull_meV_per_atom": 1, "magnetic_order": "none"}, "notes_on_the_results": {"notes": ["Within 1.5 eV of the Fermi level the density of states, per eV and atom and averaged over about 0.1 eV, is highest (1.84) at +1.40 eV. Within 1.5 eV of the Fermi level it is lowest (0.065) at the lower end of that range."]}, "run_times": {"this_property": ["Our DFT code, r²SCAN+rVV10 single point with density of states, 2 runs (18 atoms, 108 k-points, 500-point k-mesh for the density of states): 2.5 to 3.4 min each on 16 vCPUs (AMD EPYC).", "Of these, the runs added for the analysis of the shells (methods run: r²SCAN+rVV10) used 39 vCPU-minutes.", "Of these, the runs added for the analysis of the Fermi level (methods run: r²SCAN+rVV10) used 55 vCPU-minutes.", "A calculation may also rest on runs that weren't added for it."]}}